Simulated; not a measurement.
{"formula": "CaCu2GaAl", "space_group": "Imm2", "property": "electric field gradients and quadrupole couplings", "method": {"name": "r²SCAN", "program": "dft", "known_error": "In our tests on 74 crystals, 83 quadrupole couplings of various elements lay typically 10% from the measured ones, and within 25% four times in five, though small ones can be far off."}, "notes": ["The gradients are for atoms at rest. Vzz is the tensor's principal value of largest size. A coupling is the size of eQVzz/h, for the isotope's tabulated quadrupole moment Q (Stone, IAEA, INDC(NDS)-0833, 2021). A site's number counts its element's sites in the structure's order."], "caution": "Some of these results are doubtful; see the notes after them.", "structure": {"cell": {"a": 3.845, "b": 4.12, "c": 11.037}, "sites": [["Ca", "2a", 0, 0, 0], ["Cu", "2a", 0, 0, 0.3946], ["Cu", "2b", 0, 0.5, 0.26], ["Ga", "2a", 0, 0, 0.6158], ["Al", "2b", 0, 0.5, 0.7583]], "relaxed_in": "r²SCAN", "starting_structure": "a calculated one from the Alexandria database"}, "values": {"sites": {"Ca": {"Vzz_1e21_V_per_m2": 1.39, "asymmetry": 0.08, "isotope": "43Ca", "quadrupole_coupling_size_MHz": 1.38, "highest_NQR_line_MHz": 0.295}, "Cu1": {"Vzz_1e21_V_per_m2": 2.54, "asymmetry": 0.56, "Vzz_axis": "along a", "isotope": "63Cu", "quadrupole_coupling_size_MHz": 13.5, "highest_NQR_line_MHz": 7.11}, "Cu2": {"Vzz_1e21_V_per_m2": 2.02, "asymmetry": 0.14, "Vzz_axis": "along a", "isotope": "63Cu", "quadrupole_coupling_size_MHz": 10.7, "highest_NQR_line_MHz": 5.39}, "Ga": {"Vzz_1e21_V_per_m2": 3.93, "asymmetry": 0.35, "isotope": "69Ga", "quadrupole_coupling_size_MHz": 16.2, "highest_NQR_line_MHz": 8.28}, "Al": {"Vzz_1e21_V_per_m2": -0.83, "asymmetry": 0.95, "isotope": "27Al", "quadrupole_coupling_size_MHz": 2.94, "highest_NQR_line_MHz": 0.784}}}, "ground_state": {"method": "r²SCAN", "program": "dft", "energy_above_hull_meV_per_atom": 98, "magnetic_order": "none"}, "notes_on_the_results": {"notes": ["By Löwdin's projections, Cu1's d orbitals hold 9.74 electrons, and dxy + dx²−y² − (dxz + dyz)/2 − dz² is +0.01, with z along the axis of Vzz; Cu2's d orbitals hold 9.72 electrons, and dxy + dx²−y² − (dxz + dyz)/2 − dz² is +0.02, with z along the axis of Vzz. These counts move charge from anions to cations, so they compare only between sites with like neighbours, and to about 0.03 electron. A positive imbalance makes Vzz more positive, but uneven p orbitals, which aren't counted, often outweigh it.", "At Ca, Ga and Al, a coarser mesh of k-points may change the gradient by up to a quarter, or by 0.04 × 10²¹ V/m² where it is small.", "Where the asymmetry is near 1, Vzz's sign and axis say little."]}, "run_times": {"this_property": ["r²SCAN single point with electric field gradients (5 atoms, 4,608 k-points): 39 s on 16 vCPUs (Intel Xeon).", "r²SCAN single point with electric field gradients (5 atoms, 2,304 k-points): 63 s on 4 vCPUs (Intel Xeon).", "r²SCAN single point (5 atoms, 1,125 k-points): 57 s on 4 vCPUs (Intel Xeon).", "Together these used 18 vCPU-minutes."]}}